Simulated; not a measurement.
{"material": "amorphous SiO₂/largely crystalline HfO₂ with an oxide layer of 75% Nb and 25% Ac", "family": "dipole layers between amorphous silica and largely crystalline hafnia", "design": {"dopant": "Ac", "codopant": "Nb", "share": 75}, "added_cations_1e14_per_cm2": {"Ac": 1.81, "Nb": 5.44}, "method": "Learned potentials made this structure. NEP89 quenched the two films, and PET-MAD relaxed them, and then, with every mass set to 25 u, melted the middle of the stack at 5000 K, held it at 3200 K for 4.5 ps, cooled it to 1400 K in 9 ps and then to 100 K, and relaxed it. r²SCAN at 500 eV (PAW, Γ point, dipole correction) then relaxed it for up to 12 steps, towards 0.12 eV/Å. Atoms tagged 0 stayed where the potentials put them, and those tagged 2 moved as one body. The undoped stacks' and crystalline oxides' values were calculated beforehand in the DFT code, with the same PAW files. A threshold shift is the vacuum step of a blank, which is the same stack with a layer of HfO₂, less this stack's.", "check_against_measurements": "This method missed its check: for six elements, differences between mean shifts were 0.32 V off, where 0.25 was allowed and predicting no change gives 0.44. That supports a large change's direction, and not its size. The other quantities are unchecked. No measured shift was compared for Ac. No measured shift was compared for Nb.", "limits": "There is no silicon channel, gate metal or fixed charge, and the layer was put at the interface by hand. The potentials have no explicit long-range electrostatics. PET-MAD's energies favour large dipoles more than r²SCAN's do, so it probably exaggerates differences between layers. The slab's free faces can set its gap. The melt's height is fixed by an assumed volume for each oxide, which the added thickness mostly repeats.", "note": "This is one small glass. Its step scatters from glass to glass by 0.6 to 1.2 V, depending on the layer, so only the mean of many is a prediction. A state's shares are as the DFT code divides it among the atoms, and another division would give other shares.", "zero_of_the_shifts": "The blank only adds HfO₂ to HfO₂, which should shift nothing, yet its vacuum step lies 0.26 ± 0.05 V from that of the stack with no layer, for an unknown cause. So the zero of these shifts is unsure by about that much, and those from the blank were mostly more negative than the measured ones. This layer's mean shift is negative from the blank and positive from the stack with no layer, so the calculation doesn't show which way it moves a threshold.", "threshold_shift_of_all_cells_V": {"mean": -0.181, "standard_error": 0.074, "cells": 128, "mean_from_the_stack_with_no_layer": 0.084}, "r2SCAN": {"vacuum_step_hafnia_less_silica_eV": -1.193, "slab_gap_eV": 3.252, "highest_filled_state_shares": {"O": 0.94, "Si": 0.0, "Hf": 0.05, "Nb": 0.01, "Ac": 0.0}, "lowest_empty_state_shares": {"O": 0.29, "Si": 0.0, "Hf": 0.07, "Nb": 0.64, "Ac": 0.0}, "threshold_shift_V": -0.598, "largest_force_left_eV_per_angstrom": 0.103, "dopants": {"Ac": {"effective_coordination_number": 7.16, "oxygen_bond_angstrom": 2.596, "share_of_its_oxygens_on_Si": 0.29, "share_of_its_oxygens_on_Hf": 0.53}, "Nb": {"effective_coordination_number": 4.34, "oxygen_bond_angstrom": 1.908, "share_of_its_oxygens_on_Si": 0.11, "share_of_its_oxygens_on_Hf": 0.78}}, "Si_O_Si_bridges": 46, "oxygens_on_one_Si": 4, "O_O_bonds": 0}, "structure_from_the_learned_potentials": {"cell_angstrom": [10.5, 10.5, 30.0], "elements": "O O Si O Si O Si O O O O Si O Si O O Si O O O O O O Si O O O O Si O O O Si Si Si O O Si O O Si O Si O O Si Si O O Si O Si Si O Si Si O O O O O O O O O O O Si O O Si Si Hf O O Hf O Hf Hf O O O O O O Hf O Hf O O O O O Hf Hf O Hf Hf O O Hf Hf O O Hf Hf Hf O O Hf O Hf O O O O O O Hf Hf O O O Hf O Hf O O O O O O O O O O O O Hf O O O Hf Hf O O O Nb O O O Nb Nb O Ac Nb O Ac O O Nb O O O O O O Nb O O", "tags": "11100011000100101010111111001111011110100100110001010000101110011011010122222211221222221121222212211121121121211122221212121121112111112112112111111111111111111111111111", "positions_angstrom": [[7.286, 3.112, 10.494], [3.144, 5.331, 10.301], [1.609, 7.995, 11.329], [10.055, 2.446, 9.098], [4.059, 4.326, 6.148], [10.076, 6.903, 7.94], [2.909, 5.557, 11.903], [8.618, 2.993, 12.824], [9.13, 8.247, 6.061], [6.52, 6.773, 7.903], [8.006, 0.011, 5.993], [4.461, 9.063, 10.704], [5.602, 4.932, 6.082], [1.937, 6.441, 5.84], [1.252, 7.484, 9.857], [5.473, 0.71, 6.73], [5.874, 5.787, 11.87], [7.048, 4.171, 8.135], [6.748, 7.072, 12.299], [9.766, 10.467, 7.846], [9.194, 0.324, 10.325], [5.504, 8.067, 9.998], [3.853, 9.896, 9.462], [3.123, 0.819, 9.58], [4.804, 3.428, 9.47], [0.536, 9.14, 11.689], [3.003, 5.303, 5.302], [2.064, 6.485, 7.465], [9.661, 10.035, 11.682], [4.387, 6.03, 12.39], [2.017, 3.307, 9.442], [2.512, 4.277, 12.818], [3.913, 1.186, 6.574], [8.188, 7.53, 11.58], [6.316, 4.005, 9.556], [5.155, 10.011, 11.835], [1.732, 6.635, 12.215], [9.46, 9.825, 6.356], [6.114, 5.438, 10.311], [7.665, 1.368, 8.188], [1.809, 9.397, 6.097], [8.038, 7.68, 9.947], [6.841, 5.403, 7.079], [6.835, 9.361, 8.106], [8.467, 9.042, 12.118], [0.864, 2.367, 10.062], [6.793, 7.977, 8.962], [0.389, 10.054, 5.572], [3.007, 0.001, 5.865], [4.78, 1.056, 12.168], [3.948, 2.685, 5.856], [3.362, 4.165, 9.189], [1.074, 7.456, 8.3], [0.328, 6.162, 5.535], [9.141, 1.09, 8.862], [9.542, 6.713, 6.413], [4.01, 1.36, 13.587], [3.537, 4.511, 7.628], [3.866, 1.524, 10.896], [6.195, 1.808, 12.412], [9.192, 6.458, 12.153], [3.166, 1.264, 8.02], [1.465, 8.93, 7.66], [0.427, 2.718, 11.578], [3.146, 8.493, 11.431], [2.218, 7.992, 5.335], [9.851, 0.646, 12.842], [7.165, 3.034, 12.105], [8.254, 5.712, 6.3], [1.55, 0.881, 10.006], [6.946, 0.243, 7.236], [10.101, 2.237, 12.903], [9.844, 8.76, 24.261], [2.84, 2.263, 22.692], [8.089, 4.667, 24.688], [8.092, 0.853, 23.172], [9.838, 2.265, 22.689], [4.591, 0.853, 23.176], [3.054, 4.282, 17.456], [8.211, 1.009, 21.076], [2.84, 7.511, 22.676], [1.092, 9.905, 24.693], [10.071, 1.864, 19.393], [8.095, 9.909, 24.693], [9.842, 4.984, 22.873], [6.342, 8.762, 24.265], [6.34, 10.238, 22.883], [1.094, 6.098, 23.156], [5.112, 3.52, 20.27], [9.716, 5.01, 19.686], [4.588, 9.908, 24.698], [1.555, 10.334, 18.619], [9.847, 7.511, 22.673], [2.842, 3.516, 24.274], [6.341, 3.52, 24.269], [8.09, 2.223, 24.645], [2.928, 3.224, 20.523], [9.84, 3.517, 24.271], [9.843, 10.238, 22.877], [2.945, 4.974, 19.473], [5.92, 10.156, 17.744], [9.853, 7.124, 20.569], [4.593, 2.221, 24.649], [2.577, 2.519, 18.72], [6.601, 8.317, 20.695], [1.092, 0.852, 23.171], [9.729, 3.232, 20.724], [1.133, 6.289, 21.098], [1.092, 7.462, 24.631], [9.912, 10.361, 20.18], [1.092, 4.661, 24.689], [9.69, 5.138, 17.703], [1.112, 3.573, 21.111], [6.24, 10.08, 19.788], [6.342, 4.984, 22.868], [8.095, 7.469, 24.627], [6.337, 2.264, 22.688], [2.844, 4.981, 22.875], [2.865, 6.884, 20.302], [8.092, 6.102, 23.154], [3.951, 10.395, 18.386], [4.593, 4.665, 24.689], [7.842, 6.318, 21.057], [2.842, 8.76, 24.263], [1.314, 0.679, 21.034], [6.411, 1.819, 20.39], [1.088, 2.218, 24.646], [4.777, 6.26, 21.014], [0.208, 5.288, 14.494], [8.484, 8.808, 20.662], [6.344, 7.514, 22.675], [3.659, 8.851, 20.569], [7.05, 3.446, 15.32], [4.675, 8.544, 16.914], [6.398, 6.451, 15.514], [0.93, 4.342, 17.324], [4.595, 7.468, 24.627], [0.525, 8.729, 20.434], [6.36, 5.133, 20.094], [2.842, 10.236, 22.88], [6.341, 7.202, 19.084], [4.299, 1.144, 20.894], [4.592, 6.1, 23.154], [2.513, 9.104, 17.326], [0.532, 8.899, 16.475], [2.753, 5.262, 15.616], [7.614, 3.532, 20.483], [3.955, 1.51, 15.49], [2.777, 0.178, 15.904], [9.69, 7.242, 18.548], [4.43, 5.809, 17.506], [5.763, 6.964, 17.102], [2.93, 10.45, 20.108], [2.434, 7.546, 18.494], [0.508, 1.744, 17.231], [6.754, 3.262, 17.049], [7.355, 8.804, 17.035], [8.345, 5.535, 14.227], [5.547, 0.72, 16.043], [6.643, 1.668, 18.304], [1.658, 4.268, 14.542], [6.507, 4.452, 12.633], [8.842, 3.39, 17.241], [2.438, 2.776, 15.842], [4.736, 3.111, 16.786], [9.088, 6.595, 16.312], [0.34, 2.613, 14.277], [9.335, 8.432, 17.169], [6.826, 4.911, 18.044], [9.361, 10.024, 18.263]]}, "structure_after_r2SCAN": {"cell_angstrom": [10.5, 10.5, 30.0], "elements": "O O Si O Si O Si O O O O Si O Si O O Si O O O O O O Si O O O O Si O O O Si Si Si O O Si O O Si O Si O O Si Si O O Si O Si Si O Si Si O O O O O O O O O O O Si O O Si Si Hf O O Hf O Hf Hf O O O O O O Hf O Hf O O O O O Hf Hf O Hf Hf O O Hf Hf O O Hf Hf Hf O O Hf O Hf O O O O O O Hf Hf O O O Hf O Hf O O O O O O O O O O O O Hf O O O Hf Hf O O O Nb O O O Nb Nb O Ac Nb O Ac O O Nb O O O O O O Nb O O", "tags": "11100011000100101010111111001111011110100100110001010000101110011011010122222211221222221121222212211121121121211122221212121121112111112112112111111111111111111111111111", "positions_angstrom": [[7.326, 3.073, 10.455], [3.214, 5.351, 10.27], [1.632, 7.945, 11.324], [10.055, 2.446, 9.098], [4.059, 4.326, 6.148], [10.076, 6.903, 7.94], [3.002, 5.531, 11.879], [8.696, 2.927, 12.743], [9.13, 8.247, 6.061], [6.52, 6.773, 7.903], [8.006, 0.011, 5.993], [4.464, 9.013, 10.659], [5.602, 4.932, 6.082], [1.937, 6.441, 5.84], [1.276, 7.443, 9.849], [5.473, 0.71, 6.73], [5.958, 5.735, 11.888], [7.048, 4.171, 8.135], [6.879, 6.989, 12.291], [9.766, 10.467, 7.846], [9.21, 0.315, 10.32], [5.498, 8.003, 9.972], [3.849, 9.844, 9.414], [3.145, 0.777, 9.565], [4.825, 3.406, 9.462], [0.562, 9.1, 11.661], [3.003, 5.303, 5.302], [2.064, 6.485, 7.465], [9.694, 9.998, 11.658], [4.47, 6.028, 12.379], [2.036, 3.319, 9.439], [2.661, 4.194, 12.721], [3.913, 1.186, 6.574], [8.269, 7.504, 11.528], [6.338, 3.984, 9.556], [5.235, 9.94, 11.748], [1.818, 6.593, 12.201], [9.46, 9.825, 6.356], [6.164, 5.405, 10.321], [7.665, 1.368, 8.188], [1.809, 9.397, 6.097], [8.058, 7.702, 9.913], [6.841, 5.403, 7.079], [6.835, 9.361, 8.106], [8.5, 9.015, 12.098], [0.893, 2.355, 10.032], [6.793, 7.977, 8.962], [0.389, 10.054, 5.572], [3.007, 0.001, 5.865], [4.867, 0.974, 12.106], [3.948, 2.685, 5.856], [3.391, 4.161, 9.189], [1.074, 7.456, 8.3], [0.328, 6.162, 5.535], [9.141, 1.09, 8.862], [9.542, 6.713, 6.413], [4.127, 1.224, 13.531], [3.537, 4.511, 7.628], [3.926, 1.465, 10.86], [6.287, 1.716, 12.341], [9.348, 6.46, 11.998], [3.166, 1.264, 8.02], [1.465, 8.93, 7.66], [0.49, 2.685, 11.556], [3.154, 8.493, 11.42], [2.218, 7.992, 5.335], [9.916, 0.594, 12.826], [7.224, 2.968, 12.065], [8.254, 5.712, 6.3], [1.573, 0.867, 9.978], [6.946, 0.243, 7.236], [10.18, 2.181, 12.869], [10.214, 8.461, 24.081], [3.211, 1.963, 22.512], [8.46, 4.367, 24.508], [8.463, 0.553, 22.992], [10.209, 1.966, 22.509], [4.962, 0.553, 22.996], [3.364, 4.056, 17.314], [8.577, 0.733, 20.902], [3.211, 7.211, 22.496], [1.462, 9.605, 24.513], [10.442, 1.581, 19.232], [8.466, 9.61, 24.514], [10.213, 4.684, 22.693], [6.713, 8.462, 24.085], [6.711, 9.938, 22.703], [1.464, 5.799, 22.976], [5.462, 3.227, 20.119], [10.068, 4.729, 19.52], [4.959, 9.609, 24.518], [1.9, 10.032, 18.483], [10.218, 7.212, 22.493], [3.213, 3.217, 24.094], [6.712, 3.22, 24.089], [8.46, 1.924, 24.465], [3.267, 2.903, 20.34], [10.211, 3.218, 24.091], [10.214, 9.938, 22.697], [3.299, 4.683, 19.335], [6.244, 9.894, 17.565], [10.222, 6.84, 20.389], [4.964, 1.922, 24.469], [2.896, 2.26, 18.529], [6.968, 8.049, 20.519], [1.462, 0.552, 22.991], [10.097, 2.946, 20.551], [1.493, 6.003, 20.924], [1.462, 7.163, 24.451], [10.292, 10.076, 20.006], [1.463, 4.361, 24.509], [9.991, 4.897, 17.549], [1.471, 3.301, 20.964], [6.624, 9.812, 19.599], [6.712, 4.685, 22.688], [8.465, 7.169, 24.447], [6.708, 1.964, 22.509], [3.214, 4.682, 22.695], [3.229, 6.595, 20.143], [8.463, 5.802, 22.974], [4.296, 10.087, 18.266], [4.964, 4.366, 24.51], [8.205, 6.032, 20.877], [3.212, 8.46, 24.084], [1.697, 0.412, 20.875], [6.773, 1.526, 20.21], [1.458, 1.918, 24.466], [5.149, 5.966, 20.842], [0.508, 5.26, 14.437], [8.854, 8.53, 20.499], [6.714, 7.215, 22.495], [4.097, 8.529, 20.43], [7.285, 3.173, 15.165], [4.982, 8.283, 16.75], [6.644, 6.184, 15.342], [1.22, 4.134, 17.125], [4.966, 7.168, 24.447], [0.909, 8.456, 20.297], [6.712, 4.843, 19.933], [3.212, 9.936, 22.7], [6.709, 6.957, 18.904], [4.646, 0.833, 20.716], [4.963, 5.801, 22.974], [2.829, 8.816, 17.161], [0.866, 8.615, 16.289], [3.058, 5.106, 15.507], [7.968, 3.242, 20.283], [4.231, 1.337, 15.435], [3.029, 0.033, 15.896], [10.09, 6.985, 18.379], [4.756, 5.568, 17.395], [6.079, 6.712, 16.95], [3.286, 10.102, 19.962], [2.774, 7.275, 18.351], [0.846, 1.455, 17.021], [7.1, 3.012, 16.902], [7.685, 8.582, 16.835], [8.609, 5.373, 14.061], [5.82, 0.475, 15.884], [6.967, 1.397, 18.117], [1.881, 4.146, 14.49], [6.561, 4.371, 12.621], [9.12, 3.148, 17.077], [2.7, 2.609, 15.692], [5.012, 2.861, 16.674], [9.313, 6.362, 16.2], [0.429, 2.57, 14.229], [9.663, 8.165, 16.988], [7.141, 4.669, 17.883], [9.718, 9.731, 18.104]]}, "run_times": ["melt and quench of 2 cells with the learned potential PET-MAD, 64 runs (170 atoms): 3,037 to 6,193 s each on 4 vCPUs (AMD EPYC, Intel Xeon).", "r²SCAN relaxation, 128 runs (170 atoms): 350 to 2,711 s each on 16 vCPUs (AMD EPYC, Intel Xeon).", "HSE06 single point, 4 runs (170 atoms): 1,071 to 3,193 s each on 16 vCPUs (AMD EPYC, Intel Xeon)."]}